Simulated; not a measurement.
{"formula": "Rb3AsO3S", "space_group": "P2_1/m", "property": "spin–orbit splittings at the band edges", "method": {"name": "r²SCAN with spin–orbit coupling", "program": "dft", "known_error": "In our tests on 11 semiconductors with no atom heavier than tellurium, r²SCAN's split-off energies were typically 5% under the measured ones (in Carrier and Wei, arXiv:cond-mat/0403409), while its gaps are usually too narrow, and its spin splittings have had only one test against measurement (Sakano et al., arXiv:1205.3005)."}, "notes": ["The bands, and so the gap, were made self-consistent with spin–orbit coupling, with no atom moved.", "The crystal has an inversion, which with time reversal keeps every level twofold, so no band's spins are split.", "The remaining notes are on the crystal's structure and ground state.", "The gap in r²SCAN is typically 20 to 30% too narrow, by our tests."], "values": {"r²SCAN_gap_without_the_coupling_eV": 3.91, "r²SCAN_gap_with_the_coupling_eV": 3.91, "valence_top_at": "Γ", "conduction_bottom_at": "Γ", "valence_spin_splitting_meV": 0, "valence_spin_splitting_coefficient_α_eV_Å": 0, "conduction_spin_splitting_meV": 0, "conduction_spin_splitting_coefficient_α_eV_Å": 0}, "structure": {"cell": {"a": 6.667, "b": 6.127, "c": 9.131, "beta": 100.6}, "sites": [["Rb", "2e", 0.1778, 0.25, 0.0309], ["Rb", "2e", 0.241, 0.25, 0.5085], ["Rb", "2e", 0.7141, 0.25, 0.235], ["As", "2e", 0.8101, 0.25, 0.7097], ["O", "2e", 0.6961, 0.25, 0.5287], ["O", "4f", 0.0424, 0.5252, 0.2502], ["S", "2e", 0.5787, 0.25, 0.8528]], "relaxed_in": "r²SCAN", "starting_structure": "a guess, made by putting other elements into another crystal's structure, and relaxing or resizing it with learned potentials"}, "ground_state": {"method": "r²SCAN", "program": "dft", "energy_above_hull_meV_per_atom": 0, "magnetic_order": "none"}, "notes_on_the_results": {"notes": ["Without the coupling, neither edge is a threefold level that lies clear of the other bands, so no split-off energy is given."]}, "run_times": {"this_property": ["r²SCAN+SOC single point with band energies (16 atoms, 30 k-points, with a search for the band edges over many further k-points): 25 s on 16 vCPUs (Intel Xeon)."]}}